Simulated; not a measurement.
{"material": "amorphous Zr₄₄Hf₂₅Ti₂₅Ta₆ oxide", "nominal_atomic_percent": {"Hf": 8.25, "O": 67.0, "Ta": 1.98, "Ti": 8.25, "Zr": 14.52}, "how_its_cells_were_made": "The learned potential PET-MAD-S 1.6 cooled 6 melts of about 98 atoms (starting temperature 4100 to 4500 K) at 91 to 290 K/ps, with its pressure corrected to DFT's, to 45% of their starting temperature, and then to 300 K in a few ps. VASP, in r²SCAN+rVV10 without spin, then relaxed each glass's atoms and volume at 0 K. Springs kept the hot anions from pairing. So fast a quench leaves more disorder than a real glass has, and the composition may really crystallise or unmix.", "cell": "Number 2 of 6. One cell's values scatter about the glass's.", "atoms_in_the_cell": {"Hf": 8, "O": 67, "Ta": 2, "Ti": 8, "Zr": 15}, "structure": {"method": "A learned potential's quench, last relaxed in r²SCAN+rVV10 by our DFT code.", "cubic_cell_side_angstrom": 10.736, "positions_angstrom": {"Hf": [[4.57, 4.46, 7.91], [3.05, 10.31, 5.19], [1.6, 2.81, 1.01], [9.4, 2.69, 1.92], [7.17, 8.54, 3.3], [7.37, 3.53, 9.59], [2.61, 6.17, 1.6], [1.56, 6.35, 4.7]], "O": [[2.56, 1.13, 1.35], [7.23, 4.39, 0.86], [10.32, 3.98, 0.66], [0.45, 2.63, 7.0], [6.04, 2.88, 4.41], [7.57, 1.42, 5.83], [9.24, 6.21, 6.33], [6.84, 7.22, 9.57], [8.43, 4.05, 3.14], [4.33, 7.0, 0.93], [3.16, 5.84, 7.94], [7.87, 10.4, 10.6], [1.1, 6.79, 6.76], [1.32, 2.57, 9.82], [5.7, 7.08, 6.94], [10.17, 0.83, 8.65], [8.39, 2.14, 0.09], [1.28, 0.17, 4.01], [3.01, 2.77, 3.95], [6.92, 5.25, 5.02], [1.59, 7.45, 2.97], [10.56, 8.26, 4.81], [5.57, 5.29, 2.6], [7.65, 1.71, 2.53], [2.57, 1.43, 6.05], [3.35, 7.1, 5.38], [2.74, 4.37, 0.94], [6.51, 9.54, 5.02], [5.33, 2.46, 7.06], [8.42, 7.05, 3.56], [1.42, 4.45, 5.49], [5.5, 4.77, 9.75], [4.72, 0.78, 4.83], [0.71, 6.43, 0.89], [9.79, 10.16, 6.34], [6.77, 8.08, 1.31], [10.14, 9.44, 10.59], [8.57, 5.12, 9.35], [3.6, 8.48, 9.04], [3.32, 9.71, 3.22], [10.07, 1.41, 4.83], [6.69, 4.57, 7.58], [7.96, 8.27, 6.82], [7.99, 2.49, 7.97], [9.37, 7.62, 8.74], [10.5, 5.71, 3.81], [4.41, 4.43, 5.81], [10.59, 1.08, 1.19], [4.92, 10.31, 0.24], [5.45, 2.48, 1.68], [8.84, 3.69, 5.76], [10.51, 9.35, 2.53], [4.29, 9.32, 6.42], [0.51, 5.37, 9.11], [1.73, 9.35, 6.53], [2.71, 9.03, 0.84], [8.45, 10.19, 3.72], [6.37, 10.26, 7.95], [3.09, 5.54, 3.48], [1.63, 10.56, 9.61], [5.96, 1.92, 9.77], [5.34, 7.77, 3.53], [6.11, 10.3, 2.48], [2.92, 3.31, 7.99], [3.74, 0.65, 8.6], [0.5, 2.93, 2.86], [9.03, 6.87, 0.81]], "Ta": [[6.53, 3.68, 2.6], [10.2, 10.16, 4.41]], "Ti": [[6.18, 8.91, 6.69], [7.12, 3.37, 6.14], [3.28, 9.96, 9.93], [9.68, 0.41, 10.38], [5.47, 1.05, 8.25], [4.13, 2.54, 5.26], [10.12, 5.54, 10.47], [8.78, 5.38, 4.69]], "Zr": [[7.64, 6.46, 7.79], [4.59, 8.96, 1.81], [4.86, 6.01, 4.52], [1.6, 10.29, 1.98], [10.14, 8.12, 6.86], [6.68, 0.75, 4.2], [3.01, 7.87, 7.24], [6.47, 0.88, 0.81], [8.37, 8.41, 10.39], [10.32, 7.28, 2.48], [6.12, 6.13, 0.46], [1.12, 2.53, 4.79], [9.39, 1.53, 6.88], [1.73, 1.43, 8.34], [1.43, 4.67, 7.57]]}}, "density": {"method": "The volume that VASP's r²SCAN+rVV10 gave after the learned potential's quench.", "known_error": "It was 4% from the measured density (root mean square) in 45 oxide glasses and dense films.", "g_per_cm3": 6.19}, "thermal_conductivity": {"method": "Calculated by the harmonic theory of Allen and Feldman, in r²SCAN+rVV10 without spin, by our plane-wave PAW DFT code. That relaxed the cell's atoms again at its volume, to 0.003 eV/Å, and found its force constants by perturbation theory, at 500 eV and Γ. They were interpolated to 4×4×4 wavevectors, with the long-ranged forces of the Born charges. A mode's diffusivity sums its couplings to the others by the heat flux, and we gave that sum's delta function a Gaussian's standard deviation of 1.2 meV, which is four spacings of the lower half of the modes. The modes have Bose–Einstein statistics, and the structure is frozen at every temperature. Anharmonicity, the long free paths of sound waves, any electrons' heat and a film's interfaces are left out.", "known_error": "It usually reads low, and it failed its check on films. For about 55 bulk oxide glasses at room temperature, it gave a median 0.8 of the measured value, and 0.65 to 1.1 for eight in ten. About a quarter of those were measured as diffusivities, which we multiplied by our own heat capacities. For 19 oxide and nitride films the median was 0.8 too, but that range was 0.5 to 1.6, and it predicted the changes between one laboratory's films no better than assuming none. In–Zn and In–Ga–Zn oxides read 0.45 to 0.75, and no oxide of Hf or Zr could be checked. Other temperatures are nearly unchecked, and the cold values can be much lower still, as Si₃N₄'s was at 100 K.", "at_300_k_w_per_m_k": 0.912, "along_x_y_and_z_at_300_k_w_per_m_k": [0.864, 0.966, 0.905], "by_temperature_w_per_m_k": {"100 K": 0.418, "150 K": 0.603, "200 K": 0.741, "250 K": 0.84, "300 K": 0.912, "400 K": 1.0, "500 K": 1.05, "600 K": 1.08}}, "dielectric_response": {"method": "Perturbation theory in r²SCAN+rVV10 by our DFT code, on a shifted 2×2×2 mesh, with the ions' part from the harmonic modes at Γ. One soft mode can dominate that part in a cell.", "known_error": "These weren't themselves checked against measurements. In 356 oxide cells both constants were a median 2% above those of a method in VASP, whose static constant erred by about 25% against measured oxides. That one was 1.6 to 1.8 times too high for five of nine films with much La or Zr, and only 0.4 to 0.6 of the four highest measured constants, those of Nb₂O₅, SrTa₂O₆, LaLuO₃ and a bismuth borate.", "electronic_dielectric_constant": 4.7, "static_dielectric_constant": 21.1, "mean_born_charges_e": {"Hf": 5.12, "O": -2.54, "Ta": 5.74, "Ti": 4.83, "Zr": 5.28}}, "notes_on_the_results": {"remarks": ["1 of the 6 melts showed Bragg peaks at first, and ended amorphous only when cooled again, faster."]}, "run_times": ["r²SCAN+rVV10 relaxation, perturbation theory with a field and Allen–Feldman sums in our DFT code (100 atoms): 862 s on 16 vCPUs (AMD EPYC)."]}